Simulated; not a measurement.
{"title": "A matched pair for the selective deposition of HfO₂: Hf(NMe₂)₄, with hexyne as the inhibitor, on W(110) and on Si₃N₄", "precursor": "Hf(NMe₂)₄ [tetrakis(dimethylamido)hafnium]", "inhibitor": "hexyne [3-hexyne]", "co-reactant": "H₂O [water]", "series": ["Selective deposition: each precursor, after hexyne [3-hexyne], on two surfaces. The first is bare W(110), and the second is amorphous Si₃N₄ with 4.3 NH₂ and 4.3 NH per nm²", "Selective deposition: Hf(NMe₂)₄ [tetrakis(dimethylamido)hafnium], after each inhibitor, on two surfaces. The first is bare W(110), and the second is amorphous Si₃N₄ with 4.3 NH₂ and 4.3 NH per nm²", "Selective deposition: Hf(NMe₂)₄ [tetrakis(dimethylamido)hafnium], after hexyne [3-hexyne], on two surfaces. The first is bare W(110), and the second is each member in turn"], "method": "Plane-wave PAW DFT, on periodic slabs. Learned potentials quenched any glass and proposed the poses and paths, and r²SCAN+rVV10 refined the lowest, so it gives the structures, bond lengths and charges. The other functionals' energies are single points on those structures, with hybrids only where the slab has a gap. A lower pose or path may exist, and only a few sorts of first reaction were searched. On a layer those were up to three sorts at what is left of the surface, and one attack on the inhibitor.", "known_errors": "Such calculations failed our test of whether they predict a measured selectivity. A kinetic rule, which we fixed beforehand, turned their energies into a call of growth on one surface, on the other, or with no selectivity. It was right for 22 of 50 published cases (44%), where always saying “no selectivity” is right for 25. Of the 25 selective cases it got 6 and had 3 backwards, and it called 9 of the other 25 selective. Where all the functionals agreed it was right for 19 of 38. On 24 further cases it got 11, as does that same guess. This tests the slabs, the energies and that rule together, and says nothing of any one energy's accuracy. The simpler comparisons of rates that are given here weren't tested themselves, and neither they nor the methods' agreement should be read as a forecast of whether or where a film grows. Each surface is one small, ideal patch, which is taken to stay as it is. A rate is that of the most reactive site that was found, however scarce, so a face with few such sites can seem as reactive as one with many. Steps, grain boundaries, dirt, later reactions, the precursor's decomposition in the gas and the growth of nuclei are left out, so a ratio of first steps' rates isn't a film's selectivity. This method's transition states missed our check against measurements: r²SCAN+rVV10 put 18 of 19, mostly of small molecules on silicon and metals, lower against the gas than experiments do, and was off by 0.38 eV on average (76% of their mean size, or 3.7 decades in a rate at 250 °C), and rev-vdW-DF2 by 0.30 eV (59%). A second check judged r²SCAN+rVV10's mean errors by pass marks that we fixed beforehand. Its measurements are mostly of small molecules, and its desorptions mostly of weakly bound ones, near 200 K. The 55 free-energy barriers to desorption from metals were 22% off, mostly too high, which passes, but is no better than guessing one value for all (rev-vdW-DF2 was 30% off, mostly too low, and misses). Without Au and Ag r²SCAN+rVV10's error is 32%, which would miss. The 31 on bare oxides and graphite were 18% off, which passes (rev-vdW-DF2 was 29% off, and misses). The 20 prefactors of desorption were 1.5 decades off, mostly too high, which only just passes, but is no better than guessing one value for all. The 16 free-energy barriers to a first reaction on metals were 26% off, mostly too low, which misses (rev-vdW-DF2 was 26% off, mostly too low, and misses). The 14 free-energy barriers to a layer's decomposition on metals were 51% off, mostly too high, which misses, and is no better than guessing one value for all (rev-vdW-DF2 was 50% off, and misses). The worst was four times too high, in a perfect layer that left its fragments no free site, and 3 more layers gave no value. The 10 chances that a precursor reacts at a collision were 4.2 decades off, too high in 8, which misses, and is no better than guessing one value for all (rev-vdW-DF2 was 4.0 decades off, too high in 8, and misses). About half of those references are our estimates from the dose that saturates a face, whereas the calculation is for its best site. The 12 chances that H₂ or CH₄ reacts at a collision with a metal were 1.6 decades off, too high in 12, which passes (rev-vdW-DF2 was 1.0 decades off, too high in 10, and passes). The 43 full layers' densities were 27% off, which misses. On metals the outcome was right for 42 of 43 molecules that react on heating, and 18 of 27 that leave whole, which misses. Another 5 of its slowest cases hadn't ended. No rate was checked for a precursor of Mo, Ru or Hf, on a native oxide, or for any precursor on a layer. The Si₃N₄ slab isn't in its lowest form. The values here count from the slab as it was prepared, unless they say otherwise.", "definitions": "Energies are electronic ones, in eV, with no zero-point term. A binding energy, a top and a reaction energy count from the surface and the molecule apart, and are negative where they lie lower. A reaction's top is its highest saddle, or what stands in for one, and its products may lie higher still. Its barrier is that top above the whole molecule's bound state, as it's given. No barrier was searched between that state and the gas or a path's start, so the desorption barrier is taken as the binding's size. A reaction's values are those of the site where its path was followed, and its product may lie lower at another. A table of the fastest reaction's rates takes each method's own fastest at each temperature. But on a layer each reaction's way in from the gas was followed too, and gives the top where it's the harder step. A layer's loss counts from the intact layer, with any co-reactant apart. It's that of one of the better-held molecules, so a weaker one may go sooner, and the last ones later. A method that has no value for it is given r²SCAN+rVV10's in the fates. Those and the uptakes are a freshly dosed layer's, before any co-reactant. A star marks what is bound to the surface, and ·H a molecule or ligand that has taken up a hydrogen.", "rates": {"about": "Rates are by transition-state theory, from each named method's energies on r²SCAN+rVV10's structures, with a value for each temperature. The spread is the range of the methods' logarithms. rev-vdW-DF2 and optB88-vdW are close kin, so their agreement shows little. Gases are ideal, with their translation, rigid rotation, symmetry number and spin. Calculated vibrations are r²SCAN+rVV10's harmonic ones, of the whole molecule and of the surface's light atoms that it engages. A small imaginary one counts as real, and any under 50 cm⁻¹ is raised to that. Estimated vibrations come from a rule of ours, which turns a gas's rigid motions into soft vibrations and is fitted to calculated ones, so their prefactors are only typical ones. On 919 calculated states, most of them outside that fit, it misses the free energy's thermal part by 12% on average (about 13-fold in a rate at 280 °C), and by far more with bulky ligands, so it's shifted to match a like calculated state where there is one. For a bulky precursor that is bonded or reacting on an insulator's layer, that shift instead comes from fits of ours to how tightly its structure is held, made on about 4,000 calculated states. With each face left out in turn, they miss those states' thermal part by 5% on average (about threefold in a rate at 250 °C). They're less sure in the most crowded states, and at a top that is no saddle. On a conductor's layer the same fits are used, and are less sure, since they were made on insulators. They're corrected there by half of their mean miss on the clean face, for that precursor or else for others. Every site is taken to cover 0.2 nm², to match the calculated one, to ignore its neighbours and to trap each molecule that strikes it while it's empty. Desorption follows from that by detailed balance. “At once” marks a constant over kT/h, about 10¹³ s⁻¹, where this theory fails and no spread is given. A reaction's rate is how fast an unreacted site is converted for good, if that were its only reaction. A product can fall back until its by-product leaves, or until a further step uses it up, which is assumed to take a second. Only the time that a site spends unreacted is counted, so a rate can exceed that step's. A layer's group that leaves as a molecule counts as lost only once it's in the gas. An H atom that splits off an arriving molecule on a metal is assumed not to return. The rate includes the wait for a molecule, so it can't exceed the collisions, and methods that all reach that limit may still differ on the barrier. Tunnelling, other conformers and a weakly bound molecule's free gliding are left out, so the spread isn't the whole error. These are single steps on an ideal face, and not rates of growth.", "celsius": [150, 250, 350], "pressures_Pa": {"precursor": 10, "inhibitor": 100, "co-reactant": 100}}, "surfaces": {"W(110)": {"is": "bare W(110)", "work_function_eV": {"r²SCAN+rVV10": 4.99}}, "Si₃N₄": {"is": "amorphous Si₃N₄ with 4.3 NH₂ and 4.3 NH per nm²", "note": "This is one patch of 1.2 nm² of one glass, whose sites differ from each other and from other patches'. Its top has tetrahedra that share an edge, which may be unusually reactive.", "slab's_band_edges_from_the_vacuum_eV": {"r²SCAN+rVV10": {"highest_filled": -4.53, "lowest_empty": -0.76}, "HSE06-D3(BJ)": {"highest_filled": -5.15, "lowest_empty": -0.75}}}}, "precursor_on_the_clean_surfaces": {"W(110)": {"cell": "1.13 nm², 64 atoms before the gas, 3×3 k-points and 510 eV", "whole_molecule": {"held_by": "3 bonds between its Hf and the face's W and 3 bonds between its N and the face's W", "shortest_distances_Å": {"its Hf to the face's W": 2.97, "its N to the face's W": 2.3}, "its_most_stretched_bond": "Hf–N, by 7%", "bader_charge_of_the_bound_molecule_e": -0.37, "binding_energy_eV": {"r²SCAN+rVV10": -4.02, "rev-vdW-DF2": -3.41, "optB88-vdW": -3.36, "spread": "0.66 eV (16%)"}, "vibrations": "calculated", "desorption": {"log10_prefactor_per_second_at_250_C": 23.8, "log10_rate_constant_per_second": {"r²SCAN+rVV10": [-23.7, -14.6, -8.5], "rev-vdW-DF2": [-16.6, -8.8, -3.6], "optB88-vdW": [-15.9, -8.3, -3.2], "spread": [7.8, 6.3, 5.3]}}}, "fastest_reaction_by_r²SCAN+rVV10_at_250_C": {"equation": "Hf(NMe₂)₄ → C₈H₂₃HfN₄* + H*, by C–H scission", "sort": "scission of one of its C–H bonds", "lengths_at_its_top_Å": {"C–H, parting": 1.48}, "bader_charge_of_the_gas's_atoms_at_its_end_e": -1.24, "barrier_eV": {"r²SCAN+rVV10": 0.4, "rev-vdW-DF2": 0.37, "optB88-vdW": 0.44, "spread": "0.07 eV (18%)"}, "top_eV": {"r²SCAN+rVV10": -3.62, "rev-vdW-DF2": -3.04, "optB88-vdW": -2.92, "spread": "0.70 eV (19%)"}, "reaction_energy_eV": {"r²SCAN+rVV10": -4.89, "rev-vdW-DF2": -4.13, "optB88-vdW": -3.96, "spread": "0.93 eV (19%)"}, "vibrations": "calculated", "log10_prefactor_per_second_at_250_C": 13.2}, "log10_rate_of_the_fastest_reaction_per_site_per_second": {"r²SCAN+rVV10": [4.1, 4.1, 4.0], "rev-vdW-DF2": [4.1, 4.1, 4.0], "optB88-vdW": [4.1, 4.1, 4.0], "spread": [0.0, 0.0, 0.0]}, "other_reactions": [{"equation": "Hf(NMe₂)₄ → Hf(NMe₂)₃* + NMe₂*", "doubts": ["Some of these results are doubtful; see the notes after them."], "r²SCAN+rVV10": {"reaction_energy_eV": -4.24}, "notes_on_the_results": {"doubts": ["At 250 °C its product mostly falls back.", "One of its bonds parts where no saddle was located, so its saddle is that of another stage."]}}]}, "Si₃N₄": {"cell": "1.16 nm², 105 atoms before the gas, 1×1 k-points and 510 eV", "doubts": ["Some of these results are doubtful; see the notes after them."], "whole_molecule": {"held_by": "1 bond between its N and the face's Si and 2 bonds between its Hf and the face's N", "shortest_distances_Å": {"its N to the face's Si": 1.94, "its Hf to the face's N": 2.43}, "its_most_stretched_bond": "Hf–N, by 20%", "bader_charge_of_the_bound_molecule_e": -0.08, "binding_energy_eV": {"r²SCAN+rVV10": -1.25, "rev-vdW-DF2": -0.98, "optB88-vdW": -1.29, "HSE06-D3(BJ)": -1.34, "ωB97M-V": -1.46, "spread": "0.48 eV (38%)"}, "vibrations": "calculated", "desorption": {"log10_prefactor_per_second_at_250_C": 23.6, "log10_rate_constant_per_second": {"r²SCAN+rVV10": [10.5, 13.0, "at once"], "rev-vdW-DF2": ["at once", "at once", "at once"], "optB88-vdW": [9.9, 12.6, "at once"], "HSE06-D3(BJ)": [9.3, 12.1, "at once"], "ωB97M-V": [7.9, 10.9, 13.0]}}}, "fastest_reaction_by_r²SCAN+rVV10_at_250_C": {"equation": "N–H* + Hf(NMe₂)₄ → N–Hf(NMe₂)₃* + HNMe₂", "doubts": ["Some of these results are doubtful; see the notes after them."], "sort": "exchange of its NMe₂ with the face's N–H", "lengths_at_its_top_Å": {"N–H, parting": 1.32, "H–N, forming": 1.27, "Hf–N, forming": 2.56}, "barrier_eV": {"r²SCAN+rVV10": 0.34, "rev-vdW-DF2": 0.35, "optB88-vdW": 0.35, "HSE06-D3(BJ)": 0.41, "ωB97M-V": 0.47, "spread": "0.13 eV (38%)"}, "top_eV": {"r²SCAN+rVV10": -0.91, "rev-vdW-DF2": -0.63, "optB88-vdW": -0.94, "HSE06-D3(BJ)": -0.93, "ωB97M-V": -0.99, "spread": "0.36 eV (40%)"}, "reaction_energy_with_the_by_product_in_the_gas_eV": {"r²SCAN+rVV10": -0.33, "rev-vdW-DF2": -0.21, "optB88-vdW": -0.4, "HSE06-D3(BJ)": -0.52, "ωB97M-V": -0.39, "spread": "0.31 eV (94%)"}, "the_same_with_the_product_settled_to_a_lower_form_which_the_rates_do_not_use_eV": {"r²SCAN+rVV10": -1.11, "rev-vdW-DF2": -0.92, "optB88-vdW": -1.14, "HSE06-D3(BJ)": -1.28, "ωB97M-V": -1.27, "spread": "0.36 eV (32%)"}, "desorption_barrier_of_the_by_product_eV": {"r²SCAN+rVV10": 0.65, "rev-vdW-DF2": 0.51, "optB88-vdW": 0.64, "HSE06-D3(BJ)": 0.53, "ωB97M-V": 0.73, "spread": "0.22 eV (34%)"}, "vibrations": "calculated", "log10_prefactor_per_second_at_250_C": 13.1, "notes_on_the_results": {"doubts": ["A neighbouring proton served, and at the path's end its group hasn't got the reacting group's own in return.", "On its path the molecule comes near its periodic image, so the values include that contact."]}}, "log10_rate_of_the_fastest_reaction_per_site_per_second": {"r²SCAN+rVV10": [3.3, 1.8, 0.5], "rev-vdW-DF2": [0.6, -0.8, -1.7], "optB88-vdW": [3.8, 2.1, 0.8], "HSE06-D3(BJ)": [3.8, 2.1, 0.7], "ωB97M-V": [3.9, 2.6, 1.1], "spread": [3.3, 3.4, 2.8]}, "other_reactions": [{"equation": "Hf(NMe₂)₄ → HfC₈H₂₄N₄*, with new covalent bonds, with further changes of bonds", "doubts": ["Some of these results are doubtful; see the notes after them."], "r²SCAN+rVV10": {"reaction_energy_eV": -2.14}, "notes_on_the_results": {"doubts": ["Bonds other than its own changed too, and the energies include that.", "Its reaction energy is that of a lower form of the product, to which no way was calculated."]}}], "notes_on_the_results": {"doubts": ["The bound molecule has a bond far longer than in the gas (Hf–N, by 20%), so it's only loosely called whole."]}}}, "inhibitor_on_the_clean_surfaces": {"W(110)": {"cell": "1.13 nm², 64 atoms before the gas, 3×3 k-points and 510 eV", "whole_molecule": {"held_by": "6 bonds between its C and the face's W", "shortest_distances_Å": {"its C to the face's W": 2.14}, "its_most_stretched_bond": "C–C, by 18%", "bader_charge_of_the_bound_molecule_e": -1.23, "binding_energy_eV": {"r²SCAN+rVV10": -5.03, "rev-vdW-DF2": -4.49, "optB88-vdW": -4.3, "spread": "0.73 eV (15%)"}, "vibrations": "calculated", "desorption": {"log10_prefactor_per_second_at_250_C": 19.1, "log10_rate_constant_per_second": {"r²SCAN+rVV10": [-40.7, -29.2, -21.5], "rev-vdW-DF2": [-34.2, -24.0, -17.1], "optB88-vdW": [-31.9, -22.2, -15.6], "spread": [8.8, 7.0, 5.9]}}}, "fastest_reaction_by_r²SCAN+rVV10_at_250_C": {"equation": "hexyne → C₆H₉* + H*, by C–H scission", "doubts": ["Some of these results are doubtful; see the notes after them."], "sort": "scission of one of its C–H bonds", "lengths_at_its_top_Å": {"C–H, parting": 1.64}, "bader_charge_of_the_gas's_atoms_at_its_end_e": -1.89, "barrier_eV": {"r²SCAN+rVV10": 0.53, "rev-vdW-DF2": 0.49, "optB88-vdW": 0.55, "spread": "0.06 eV (11%)"}, "top_eV": {"r²SCAN+rVV10": -4.5, "rev-vdW-DF2": -3.99, "optB88-vdW": -3.75, "spread": "0.75 eV (17%)"}, "reaction_energy_eV": {"r²SCAN+rVV10": -5.15, "rev-vdW-DF2": -4.57, "optB88-vdW": -4.35, "spread": "0.80 eV (16%)"}, "vibrations": "calculated", "log10_prefactor_per_second_at_250_C": 13.4, "notes_on_the_results": {"doubts": ["By r²SCAN+rVV10 at 250 °C its H could return within a second, so its rate holds only if that H is carried off.", "Its reaction energy is that of a lower form of the product, to which no way was calculated."]}}, "log10_rate_of_the_fastest_reaction_per_site_per_second": {"r²SCAN+rVV10": [5.5, 5.4, 5.4], "rev-vdW-DF2": [5.5, 5.4, 5.4], "optB88-vdW": [5.5, 5.4, 5.4], "spread": [0.0, 0.0, 0.0]}}, "Si₃N₄": {"cell": "1.16 nm², 105 atoms before the gas, 1×1 k-points and 510 eV", "whole_molecule": {"held_by": "no bond or hydrogen bond, going by distances", "shortest_distances_Å": {"its C to the face's H": 2.4}, "bader_charge_of_the_bound_molecule_e": 0.0, "binding_energy_eV": {"r²SCAN+rVV10": -0.74, "rev-vdW-DF2": -0.69, "optB88-vdW": -0.89, "HSE06-D3(BJ)": -0.83, "ωB97M-V": -0.82, "spread": "0.20 eV (27%)"}, "vibrations": "calculated", "desorption": {"log10_prefactor_per_second_at_250_C": 16.9, "log10_rate_constant_per_second": {"r²SCAN+rVV10": [9.3, 10.7, 11.7], "rev-vdW-DF2": [9.9, 11.2, 12.1], "optB88-vdW": [7.5, 9.3, 10.5], "HSE06-D3(BJ)": [8.3, 9.9, 11.0], "ωB97M-V": [8.4, 10.0, 11.1], "spread": [2.4, 1.9, 1.6]}}}, "fastest_reaction_by_r²SCAN+rVV10_at_250_C": {"equation": "N–H* + hexyne → N–(hexyne·H)*", "doubts": ["Some of these results are doubtful; see the notes after them."], "sort": "addition of the face's N–H across its C≡C bond", "lengths_at_its_top_Å": {"N–H, parting": 1.05, "H–C, forming": 1.93, "C–N, forming": 1.87}, "bader_charge_of_the_gas's_atoms_at_its_end_e": 0.39, "barrier_eV": {"r²SCAN+rVV10": 1.89, "rev-vdW-DF2": 1.79, "optB88-vdW": 1.88, "HSE06-D3(BJ)": 1.98, "ωB97M-V": 2.16, "spread": "0.37 eV (20%)"}, "top_eV": {"r²SCAN+rVV10": 1.15, "rev-vdW-DF2": 1.1, "optB88-vdW": 0.99, "HSE06-D3(BJ)": 1.15, "ωB97M-V": 1.34, "spread": "0.35 eV (30%)"}, "reaction_energy_eV": {"r²SCAN+rVV10": -1.73, "rev-vdW-DF2": -1.67, "optB88-vdW": -1.76, "HSE06-D3(BJ)": -1.84, "ωB97M-V": -1.67, "spread": "0.17 eV (10%)"}, "vibrations": "calculated", "log10_prefactor_per_second_at_250_C": 11.1, "notes_on_the_results": {"doubts": ["Its reaction energy is that of a lower form of the product, to which no way was calculated."]}}, "log10_rate_of_the_fastest_reaction_per_site_per_second": {"r²SCAN+rVV10": [-15.0, -12.3, -10.4], "rev-vdW-DF2": [-14.4, -11.8, -10.0], "optB88-vdW": [-13.1, -10.7, -9.0], "HSE06-D3(BJ)": [-15.0, -12.3, -10.4], "ωB97M-V": [-17.3, -14.0, -11.8], "spread": [4.2, 3.3, 2.8]}, "other_reactions": [{"equation": "hexyne → C₆H₁₀*, with new covalent bonds", "doubts": ["Some of these results are doubtful; see the notes after them."], "r²SCAN+rVV10": {"reaction_energy_eV": -1.77}, "notes_on_the_results": {"doubts": ["Bonds changed as its surface was relaxed, so that may differ from its description.", "Its reaction energy is that of a lower form of the product, to which no way was calculated."]}}]}}, "inhibitor_layers": {"W(110)": {"form": "a layer of C₆H₉ from hexyne, held by C–W bonds (hexyne → C₆H₉* + ½ H₂)", "molecules_in_the_cell": 5, "molecules_per_nm2": 3.4, "height_Å": 4.8, "bonds_to_the_face": {"C–W": {"for_each_molecule": 7.0, "mean_Å": 2.26}}, "share_of_the_face_hidden_from_above": 0.96, "widest_opening_from_above_Å": 1.0, "widest_opening_with_one_missing_Å": 3.5, "energy_of_adding_the_first_eV": {"r²SCAN+rVV10": -4.07, "rev-vdW-DF2": -3.72, "optB88-vdW": -3.58, "spread": "0.49 eV (12%)"}, "loss_by_H₂O": {"equation": "C₆H₉* + H₂O → hexyne + OH*", "doubts": ["Some of these results are doubtful; see the notes after them."], "top_eV": {"rev-vdW-DF2": -0.11, "optB88-vdW": -0.09}, "note": "In r²SCAN+rVV10 its top is crossed far faster than this, and the rate is set by the escape of what leaves.", "reaction_energy_with_the_by_product_adsorbed_eV": {"rev-vdW-DF2": -1.01, "optB88-vdW": -1.09}, "reaction_energy_with_the_by_product_in_the_gas_eV": {"r²SCAN+rVV10": 2.38, "rev-vdW-DF2": 2.11, "optB88-vdW": 1.95, "spread": "0.43 eV (18%)"}, "vibrations": "calculated", "log10_rate_per_molecule_per_second": {"rev-vdW-DF2": [-16.5, -11.5, -8.2], "optB88-vdW": [-15.2, -10.1, -7.0]}, "notes_on_the_results": {"doubts": ["The layer is crowded, in that its weakest molecule gains 1.1 eV less than a lone one in r²SCAN+rVV10. Any one molecule's loss can relieve that, so a fast loss may only thin the layer."]}}}, "Si₃N₄": {"no_layer": "No layer was built, since by r²SCAN+rVV10 the whole molecule leaves within a second even at 100 °C, and no reaction that was found would leave a lasting product within an hour at 1 kPa and up to 400 °C."}}, "precursor_on_a_full_layer": {"W(110)": {"cell": "1.48 nm², with 159 atoms in the slab and its layer, 2×2 k-points and a cutoff of 510 eV", "not_searched": ["No attack on the inhibitor was searched, since none of the usual sorts suits it and this precursor."], "whole_molecule": {"held_by": "no bond or hydrogen bond, going by distances", "shortest_distances_Å": {"its H to an inhibitor's H": 2.26}, "height_of_its_Hf_above_the_undisturbed_layer's_highest_heavy_atom_Å": 3.5, "bader_charge_of_the_bound_molecule_e": 0.02, "binding_energy_eV": {"r²SCAN+rVV10": -0.74, "rev-vdW-DF2": -0.62, "optB88-vdW": -0.92, "spread": "0.30 eV (41%)"}, "vibrations": "estimated", "desorption": {"log10_rate_constant_per_second": {"r²SCAN+rVV10": [11.6, "at once", "at once"], "rev-vdW-DF2": ["at once", "at once", "at once"], "optB88-vdW": [9.5, 11.4, 12.6]}}}, "fastest_reaction_by_r²SCAN+rVV10_at_250_C": {"equation": "Hf(NMe₂)₄ → C₈H₂₃HfN₄* + H*, by C–H scission", "doubts": ["Some of these results are doubtful; see the notes after them."], "sort": "scission of one of its C–H bonds", "lengths_at_its_top_Å": {"C–H, parting": 1.83}, "barrier_eV": {"r²SCAN+rVV10": 1.79, "rev-vdW-DF2": 1.81, "optB88-vdW": 1.8, "spread": "0.02 eV (1%)"}, "top_eV": {"r²SCAN+rVV10": 1.05, "rev-vdW-DF2": 1.19, "optB88-vdW": 0.89, "spread": "0.30 eV (29%)"}, "reaction_energy_eV": {"r²SCAN+rVV10": 0.12, "rev-vdW-DF2": 0.27, "optB88-vdW": 0.02, "spread": "0.25 eV (208%)"}, "vibrations": "estimated", "log10_prefactor_per_second_at_250_C": 11.0, "notes_on_the_results": {"doubts": ["By r²SCAN+rVV10 at 250 °C its H could return within a second, so its rate holds only if that H is carried off.", "Its saddle wasn't followed down to the reactants and the products.", "Its product has a HfC₈H₂₃N₄ with no bond to the face or the layer. Whether that would stay wasn't calculated."]}}, "log10_rate_of_the_fastest_reaction_per_site_per_second": {"r²SCAN+rVV10": [-15.5, -13.3, -11.9], "rev-vdW-DF2": [-17.1, -14.6, -13.0], "optB88-vdW": [-13.5, -11.8, -10.5], "spread": [3.6, 2.8, 2.5]}}}, "precursor_on_a_layer_with_one_molecule_missing": {"W(110)": {"cell": "1.48 nm², with 144 atoms in the slab and its layer, 2×2 k-points and a cutoff of 510 eV", "not_searched": ["No attack on the inhibitor was searched, since none of the usual sorts suits it and this precursor."], "whole_molecule": {"held_by": "no bond or hydrogen bond, going by distances", "shortest_distances_Å": {"its H to the face's W": 3.13}, "height_of_its_Hf_above_the_undisturbed_layer's_highest_heavy_atom_Å": 2.3, "bader_charge_of_the_bound_molecule_e": 0.0, "binding_energy_eV": {"r²SCAN+rVV10": -0.89, "rev-vdW-DF2": -0.73, "optB88-vdW": -1.06, "spread": "0.33 eV (37%)"}, "vibrations": "estimated", "desorption": {"log10_prefactor_per_second_at_250_C": 19.1, "log10_rate_constant_per_second": {"r²SCAN+rVV10": [9.9, 11.6, 12.8], "rev-vdW-DF2": [11.8, "at once", "at once"], "optB88-vdW": [7.8, 10.0, 11.4], "spread": [4.0, null, null]}}}, "fastest_reaction_by_r²SCAN+rVV10_at_250_C": {"equation": "Hf(NMe₂)₄ → C₈H₂₃HfN₄* + H*, by C–H scission", "doubts": ["Some of these results are doubtful; see the notes after them."], "sort": "scission of one of its C–H bonds", "lengths_at_its_top_Å": {"C–H, parting": 1.57}, "barrier_eV": {"r²SCAN+rVV10": 0.71, "rev-vdW-DF2": 0.8, "optB88-vdW": 0.92, "spread": "0.21 eV (30%)"}, "top_eV": {"r²SCAN+rVV10": -0.18, "rev-vdW-DF2": 0.07, "optB88-vdW": -0.14, "spread": "0.25 eV (139%)"}, "vibrations": "estimated", "log10_prefactor_per_second_at_250_C": 11.3, "notes_on_the_results": {"doubts": ["By r²SCAN+rVV10 at 250 °C its H could return within a second, so its rate holds only if that H is carried off."]}}, "log10_rate_of_the_fastest_reaction_per_site_per_second": {"r²SCAN+rVV10": [-0.6, -1.3, -1.7], "rev-vdW-DF2": [-3.6, -3.7, -3.7], "optB88-vdW": [-1.0, -1.6, -1.9], "spread": [3.0, 2.4, 2.0]}, "other_reactions": [{"equation": "Hf(NMe₂)₄ → Hf(NMe₂)₃* + NMe₂*", "notes_on_the_results": {"doubts": ["At 250 °C its product mostly falls back."]}}]}}, "comparison": {"about": "These are calculated steps on ideal slabs, and no forecast of whether or where a film grows, even where the methods agree. A rule that we built on such steps called 22 of 50 published cases of selective deposition rightly (44%), where always saying “no selectivity” gets 25. What follows comes from the same states as the rates above. The precursor's uptake is how often an empty site gains it for at least a second. Where the bound molecule stays that long, every collision is assumed to count, less any that a calculated saddle before that state turns back. Otherwise it's the collisions times the chance of its likeliest reaction that leaves its central atom there. It has a range where a product can fall back or carry that atom off, or where the whole molecule, if it ignored its neighbours, would fill most sites but leaves within a second, as the further step that uses that state up takes a second or no time. Where r²SCAN+rVV10 has a by-product leave within that second, its calculated exit is the further step, and gives no range. By our own criterion the inhibitor stays where a lone molecule takes the layer's form within 100 s at 100 Pa, and then can't return to the gas within a second. A form that loses an H to a metal, or an acidic one to a bare metallic nitride's N or a metal's adsorbed O (whose hop to the metal is assumed), stays instead unless it's over 0.2 eV uphill in free energy, with that H adsorbed or gone as H₂ at 0.1 Pa, and always where we lack the H's energy. The layer is then taken to be complete, unless heat removes one of its molecules, or takes one over the top of a scission on a metal (other than a β hydrogen's), within a second, which may only thin it, and the precursor then has no rate. Nor has it where a form that wouldn't last crosses such a top, or loses one of two fragments other than H, sooner than it returns to the gas. Otherwise, where no form stays the surface is taken to be clean, though a few molecules may still break there, and where only another form does, whose layer wasn't calculated, the precursor has no rate. A layer is full by our own cut-off on what a further molecule gains, and a missing molecule's site is as it was before the inhibitor came. Further bonds, cross-links and reactions of a molecule's leftover ligands are left out, and only a few sorts of loss were searched. A form that has given off a by-product is assumed not to return, though on a hydroxylated oxide it might, by taking a neighbouring OH's proton.", "the_inhibitor's_fate": {"W(110)": {"note": "These leave out its decomposition, which has no calculated rate.", "r²SCAN+rVV10": ["stays unless it decomposes", "stays unless it decomposes", "stays unless it decomposes"], "rev-vdW-DF2": ["stays unless it decomposes", "stays unless it decomposes", "stays unless it decomposes"], "optB88-vdW": ["stays unless it decomposes", "stays unless it decomposes", "stays unless it decomposes"]}, "Si₃N₄": {"r²SCAN+rVV10": ["reacts too slowly to stay", "reacts too slowly to stay", "reacts too slowly to stay"], "rev-vdW-DF2": ["reacts too slowly to stay", "reacts too slowly to stay", "reacts too slowly to stay"], "optB88-vdW": ["reacts too slowly to stay", "reacts too slowly to stay", "reacts too slowly to stay"], "HSE06-D3(BJ)": ["reacts too slowly to stay", "reacts too slowly to stay", "reacts too slowly to stay"], "ωB97M-V": ["reacts too slowly to stay", "reacts too slowly to stay", "reacts too slowly to stay"]}}, "log10_of_the_precursor's_uptake_on_W(110)_over_that_on_Si₃N₄": {"without the inhibitor": {"r²SCAN+rVV10": [0.8, 2.3, 3.5], "rev-vdW-DF2": [3.5, 4.9, 5.8], "optB88-vdW": [0.3, 1.9, 3.3], "spread": [3.2, 3.0, 2.5]}}, "at_250_C": {"the inhibitor": "By r²SCAN+rVV10, on W(110) the inhibitor stays unless it decomposes, and on Si₃N₄ it reacts too slowly to stay. On W(110) no rate is given for the layer's loss by heat.", "without the inhibitor": "By r²SCAN+rVV10, on W(110) the precursor binds by 4.0 eV and stays, and is assumed to be taken up at every collision, which is an upper limit, as any barrier on its way in is left out. On Si₃N₄ the precursor is taken up by reacting (N–H* + Hf(NMe₂)₄ → N–Hf(NMe₂)₃* + HNMe₂), at about 10^2 s⁻¹. Its calculated uptake is at least tenfold faster on W(110) by all 3 methods. It's over 1 s⁻¹ on both by r²SCAN+rVV10 and optB88-vdW."}}, "run_times": {"about": "Measured hours of all the calculations that this pair draws on, most of which other records share. A card is a GPU.", "programs": ["dft", "dft", "PET-MAD-S 1.6.0", "simple-dftd3 1.7"], "r²SCAN+rVV10": {"core_hours": 864.03}, "rev-vdW-DF2": {"core_hours": 96.36}, "optB88-vdW": {"core_hours": 96.58}, "HSE06-D3(BJ)": {"core_hours": 1.07, "card_hours": 0.09}, "ωB97M-V": {"core_hours": 1.8, "card_hours": 0.16}, "searches, and other runs": {"core_hours": 324.93, "card_hours": 0.18}}}